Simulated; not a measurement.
{"formula": "Cs2SrCuCl6", "space_group": "I4/mmm", "property": "refractive index and optical absorption", "method": {"name": "r²SCAN+rVV10 by independent particles, moved to HSE06's gap, without excitons, local fields, phonons or spin–orbit coupling", "program": "dft", "known_error": "We have no test on magnets, and in our tests on 54 other crystals with direct gaps over 1.2 eV, it missed the refractive index measured below the gap by 3% on average."}, "notes": ["The onsets share the error of HSE06's gap. In our tests on 44 magnetic insulators of 3d metals, HSE06 missed the measured gap, mostly an edge of absorption, by 0.7 eV on average, and was usually too wide.", "The remaining notes are on the crystal's structure and ground state.", "Without a U, the gap in r²SCAN+rVV10 of a compound with moments on an open d shell can be several times too narrow.", "r²SCAN+rVV10 can choose the wrong magnetic order, or give one to a crystal that really has none."], "caution": "Some of these results are doubtful; see the notes after them.", "structure": {"cell": {"a": 7.265, "c": 11.103}, "sites": [["Cs", "4d", 0, 0.5, 0.25], ["Sr", "2a", 0, 0, 0], ["Cu", "2b", 0, 0, 0.5], ["Cl", "4e", 0, 0, 0.2516], ["Cl", "8h", 0.2755, 0.2755, 0]], "relaxed_in": "r²SCAN+rVV10", "starting_structure": "a calculated one from the Alexandria database"}, "values": {"refractive_index_at_long_wavelengths": 1.71, "electronic_permittivity": 2.91, "refractive_index_at_589_nm": 1.74, "refractive_index_at_589_nm_by_polarisation": {"across c": 1.78, "along c": 1.67}, "birefringence_at_long_wavelengths": 0.087, "birefringence_at_589_nm": 0.115, "abbe_number": 21, "onset_of_direct_absorption_at_1_per_μm_eV": 2.96, "onset_above_band_gap_eV": 0.03, "onset_of_direct_absorption_at_10_per_μm_eV": 3.44, "direct_absorption_at_589_nm_per_μm": 0, "efficiency_of_an_ideal_solar_cell_0.5_μm_thick_by_direct_absorption_percent": 2.5}, "ground_state": {"method": "r²SCAN+rVV10", "program": "dft", "energy_above_hull_meV_per_atom": 40, "magnetic_order": "antiferromagnetic"}, "notes_on_the_results": {"notes": ["Every transition is moved up by 1.95 eV, which makes the least direct gap 2.96 eV, as in HSE06. The band gap in HSE06 is 2.93 eV, and without phonons nothing is absorbed between the two.", "The transition across r²SCAN+rVV10's least direct gap is forbidden or nearly so: its Kane energy 2|p|²/m is under 0.01 eV. The first transition at that point whose mean Kane energy is 1 eV or more lies 2.86 eV higher.", "The polarisations' onsets lie close together: their spread, from where one reaches 1 per μm to where all do, is 0.04 eV.", "Up to 10 eV, the mean ε₂, smoothed by 0.1 eV, has peaks of 1.3 at 3.5 eV, 0.56 at 4.2 eV, 2.5 at 5.9 eV and 4.4 at 9.5 eV.", "Sunlight (AM1.5G) offers 2.2 mA/cm² above the band gap of 2.93 eV, of which a film 500 nm thick on a mirror, with no reflection at its front, absorbs 1.0. With only the radiative loss of a perfect absorber with that gap, a film's efficiency would be 2.5%. That is as uncertain as the absorption near the edge.", "The shift exceeds the gap that it corrects, so the strength of the absorption near the edge is uncertain. Where that absorption is strong, the index is uncertain too, even at long wavelengths. In a magnet one shift for all transitions is crude, and those within an ion's own shell, which colour many such crystals, are missing.", "The order of its spins splits polarisations that the given structure makes alike, so the spread of the onsets is unsure, and the birefringence may owe something to that order."]}, "run_times": {"this_property": ["HSE06 single point with band energies (20 atoms, 15 k-points, bands at 7 k-points, spin-polarised): 82 s on 16 vCPUs (Intel Xeon).", "r²SCAN+rVV10 single point with independent-particle optics (20 atoms, 64 k-points, 202 bands, k·p interpolation between the k-points, spin-polarised): 2.5 min on 16 vCPUs (Intel Xeon).", "r²SCAN+rVV10 single point with independent-particle optics (20 atoms, 64 k-points, 1 k-point for the optics, 42 empty bands, spin-polarised): 72 s on 16 vCPUs (Intel Xeon).", "Together these used 82 vCPU-minutes."]}}